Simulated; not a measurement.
{"formula": "Ag2InBSe4", "space_group": "I-4", "property": "vacancy", "of": {"defect": "Se vacancy", "charge": 0}, "method": {"name": "r²SCAN supercell, relaxed in a fixed cell", "program": "dft", "known_error": "In 25 pure metals the vacancy's energy was 0.3 eV from the measured one on average and up to 1.1 eV off, and five vacancies other than O's in compounds with a gap were 0.2 to 1.1 eV too low; no alloy or metallic compound was checked, and of magnetic compounds only two oxides, whose O vacancies were 0.3 and 0.9 eV too high."}, "notes": ["It is in a supercell of 64 atoms that repeats every 11.9 Å.", "In the compound the chemical potential of Se is at most its element's, and wherever it is lower, the vacancy costs less by as much.", "Only the neutral defect was calculated, though in a crystal with a gap a charged one may cost less.", "The remaining notes are on the crystal's structure and ground state.", "r²SCAN puts Cu's and Ag's filled d levels too high, so such a compound's gap is typically 0.6 to 1.1 eV too narrow, and can close."], "structure": {"cell": {"a": 5.929, "c": 10.691}, "sites": [["Ag", "2a", 0, 0, 0], ["Ag", "2c", 0, 0.5, 0.25], ["In", "2b", 0, 0, 0.5], ["B", "2d", 0, 0.5, 0.75], ["Se", "8g", 0.2073, 0.2938, 0.8573]], "relaxed_in": "r²SCAN", "starting_structure": "a calculated one, made by putting other elements into a structure from the Materials Project or the Crystallography Open Database and relaxing it with the learned potential PET-OMat"}, "values": {"formation_energy_with_its_atom_put_in_its_element_eV": 1.7, "the_same_with_no_atom_moved_eV": 3.69, "element_as": "trigonal Se (space group P3_121)", "change_of_net_moment_muB": 0.0}, "ground_state": {"method": "r²SCAN", "program": "dft", "energy_above_hull_meV_per_atom": 32, "magnetic_order": "none"}, "notes_on_the_results": {"notes": ["Relaxing moves the nearest atom, B, by 0.70 Å outwards. The distances that shorten by 0.4 Å or more, to under 3.6 Å, are 1 Ag–Ag from 3.99 to 2.80 Å, 1 Ag–In from 4.19 to 2.82 Å, 1 Ag–In from 3.99 to 2.83 Å and 1 Ag–B from 3.99 to 3.46 Å. Further out, 2 Ag and 1 In move by 0.7 to 0.8 Å.", "The crystal's gap in r²SCAN is 0.94 eV, and the vacancy leaves no level deep in it, and no free electrons or holes. Its filled levels lie in the valence band or near it, so any electrons that it frees lie that low, which doesn't rule out a deep donor.", "A learned potential (PET-OMat) gave DFT its first guess. It also pushed the atoms around this vacancy to look for other minima, and the lowest that it reached in that way led DFT to a higher form. From the undistorted crystal, DFT reached the same energy. Also relaxed: the same site from a pushed guess, 0.23 eV higher (its largest move is Ag's 2.31 Å and its shortest new contact is Ag–B at 2.42 Å)."]}, "run_times": {"this_property": ["The learned potential PET-OMat, relaxations of a supercell with a vacancy (63 atoms, 1 defect position): 57 s on 16 vCPUs (AMD EPYC).", "r²SCAN relaxation in a fixed cell, 4 runs (2×2×2 k-mesh): from 38 s (64 atoms, 5 steps) to 1.8 min (63 atoms, 13 steps) on 16 vCPUs (AMD EPYC), summing to 4.7 min.", "r²SCAN single point, 9 runs: from 30 s (63 atoms, 2×2×2 k-mesh) to 98 s (64 atoms, 32 k-points) on 16 vCPUs (AMD EPYC), summing to 9.1 min.", "r²SCAN single point (8 atoms, 4×4×4 k-mesh): 7 s on 4 vCPUs (AMD EPYC).", "Together these used 3.9 vCPU-hours.", "Its runs, timed or not, include those on the perfect crystal, but not any shared ones behind its element's energy."]}}